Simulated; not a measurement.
{"formula": "Ag6SbBr12", "space_group": "R-3", "property": "plasma frequency and Fermi velocity", "method": {"name": "r²SCAN+rVV10", "program": "The DFT code and BoltzTraP2 26.3.1", "known_error": "In our tests on 28 metals, its plasma frequencies missed the measured ones by 13% in the median and were mostly too high, most of all in the magnets Fe and FeSn, at 1.7 and 2.6 times the measured."}, "notes": ["BoltzTraP2 interpolated the bands from 188 irreducible k-points. The sums over the Fermi surface are at 300 K, without spin–orbit coupling. The plasma frequency is Drude's, unscreened. All electrons are taken to have one mean free path λ, which isn't calculated. Correlations that make electrons heavier are left out."], "caution": "The crystal's structure or ground state is in some doubt; see the notes after the results.", "values": {"plasma_frequency_eV": 1.16, "rms_fermi_velocity_1e5_m_per_s": 1.99, "resistivity_times_mean_free_path_1e-16_ohm_m2": 75.8, "lowest_plasma_frequency_eV": 0.56, "highest_plasma_frequency_eV": 1.36, "resistivity_times_mean_free_path_along_best_axis_1e-16_ohm_m2": 55.3, "resistivity_times_mean_free_path_along_worst_axis_1e-16_ohm_m2": 295}, "structure": {"cell": {"a": 11.816, "c": 13.076}, "sites": [["Ag", "18f", 0.0222, 0.2615, 0.6568], ["Sb", "3a", 0, 0, 0], ["Br", "18f", 0.0079, 0.1895, 0.3776], ["Br", "18f", 0.0007, 0.186, 0.874]], "relaxed_in": "r²SCAN+rVV10", "starting_structure": "a calculated one from the Alexandria database"}, "ground_state": {"method": "r²SCAN+rVV10", "program": "dft", "energy_above_hull_meV_per_atom": 40, "magnetic_order": "none"}, "notes_on_the_results": {"notes": ["The plasma frequency is 1.36 eV in the ab plane and 0.56 along c, with a root mean square of 1.16. On their own k-mesh, these sums have 0.36 states per eV and atom at the Fermi level.", "The resistivity times λ is 55.3 × 10⁻¹⁶ Ω m² in the ab plane and 295 along c, with a harmonic mean of 75.8.", "The remaining notes are on the crystal's structure and ground state.", "The crystal's relaxation moved far from the starting structure.", "The crystal's strongest bonds, judged by their lengths, formed layers before its relaxation, and now form a three-dimensional network.", "By the formula's charges, there are holes on its Ag or its anions, which r²SCAN+rVV10 may spread too far. So the real crystal may have moments or a gap, as most other salts with such holes do in our calculations."]}, "run_times": {"this_property": ["r²SCAN+rVV10 single point with band energies, 5 runs (19 atoms, 100 k-points): from 14 s (bands at 32 k-points) to 2.3 min (bands at 320 k-points) on 16 vCPUs, summing to 5.7 min.", "BoltzTraP2, band interpolation and Boltzmann transport, 3 runs (19 atoms, 7 bands): from 2 s (78 irreducible k-points) to 3 s (32 irreducible k-points) on 4 vCPUs (Intel Xeon), summing to 7 s.", "Together these used 92 vCPU-minutes."]}}